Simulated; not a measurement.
{"formula": "CsSbH2Cl8", "space_group": "P-1", "property": "point defect", "of": {"defect": "Cl vacancy", "site": ["Cl", "2i", 0.4527, 0.2182, 0.1073]}, "method": {"name": "r²SCAN+rVV10 supercell at one k-point, searched from several starting structures in PBEsol, corrected for its size, and set against HSE06's band edges", "program": "VASP 6.6.1, with our DFT code for the band edges and the permittivity, and pydefect 0.10.1 for the correction", "known_error": "Seven anion vacancies' levels were 0.6 eV from measured ones on average; formation energies were 0.5 eV off for Schottky and Frenkel pairs, nearly all in halides, and a like calculation of neutral oxygen vacancies was 0.8 eV off."}, "notes": ["Charges from +1 to −3 were calculated, in a supercell of 48 atoms whose images lie 10.8 Å apart. There, at one mean-value k-point, away from Γ, VASP relaxed 14 defect structures with PBEsol, and then, with r²SCAN+rVV10, the best at each charge that the defect held. A relaxation stops, often at its first step in the second functional, once it is predicted to gain under 4 meV more in the first or 8 meV in the second, and that gain is counted. One that runs out of steps may have up to 50 meV left. The size correction (after Kumagai and Oba) uses a static permittivity of 4.1 to 5.5 by axis. Of three sites it is on the one that is lowest at a charge of +1, by 0.15 and 0.18 eV in PBEsol. Its other charges were started only there, and on another site its levels may differ. Of the four sites that Cl has, only three were calculated.", "The remaining notes are on the crystal's structure and ground state.", "The gap of a halide in r²SCAN+rVV10 is typically 25 to 35% too narrow, by our tests."], "caution": "Some of these results are doubtful; see the notes after them.", "values": {"host_band_gap_eV": 3.4, "stable_charges": null, "transition_levels": [{"charges": "+1/0", "above_valence_band_eV": null, "below_conduction_band_eV": null}, {"charges": "0/-1", "above_valence_band_eV": null, "below_conduction_band_eV": null}], "formation_energy_with_fermi_level_at_valence_band_top_eV": {"+1": -1.2, "0": null, "-1": 3.41, "-2": 6.94, "-3": 10.76}, "formation_energy_with_fermi_level_in_mid_gap_eV": null, "growth_for_these_energies": {"chemical_potentials_from_elements_at_0_K_eV": {"Cl": -0.84}, "in_equilibrium_with": ["the phases into which the crystal would decompose, in its place", "solid HCl from the Materials Project", "solid CsSbCl₆ from the Materials Project", "solid CsSb₄Cl₁₃ (structure by analogy)", "solid Cs₃Sb₂Cl₉ from the Materials Project"]}, "opposite_growth": {"chemical_potentials_from_elements_at_0_K_eV": {"Cl": -0.55}, "in_equilibrium_with": ["the phases into which the crystal would decompose, in its place", "H₂ gas at 1000 K and 1 bar", "solid HCl from the Materials Project"], "adds_to_formation_energy_eV": 0.29}, "unpaired_electrons": {"+1": 0, "0": 1, "-1": 0}}, "structure": {"cell": {"a": 6.291, "b": 6.366, "c": 8.009, "alpha": 75.46, "beta": 82.4, "gamma": 81.78}, "sites": [["Cs", "1a", 0, 0, 0], ["Sb", "1g", 0, 0.5, 0.5], ["H", "2i", 0.3918, 0.1917, 0.2722], ["Cl", "2i", 0.1089, 0.5453, 0.7629], ["Cl", "2i", 0.2154, 0.1492, 0.5417], ["Cl", "2i", 0.3016, 0.6706, 0.3413], ["Cl", "2i", 0.4527, 0.2182, 0.1073]], "relaxed_in": "r²SCAN+rVV10", "starting_structure": "a calculated one from the Alexandria database"}, "ground_state": {"method": "r²SCAN+rVV10", "program": "our DFT code", "energy_above_hull_meV_per_atom": 10, "magnetic_order": "none"}, "notes_on_the_results": {"notes": ["Aligned by the mean electrostatic potential, HSE06's valence-band top lies 0.62 eV below r²SCAN+rVV10's, and its conduction-band bottom 0.31 eV above r²SCAN+rVV10's, whose gap is 2.46 eV with the supercell's settings. These values leave out spin–orbit coupling, which hardly changes the ground state's gap. Unless it is said below, a deep level stays put while those edges move, so its depth changes by that edge's shift.", "The charges' crossing (+1/−1) lies 2.30 eV above the valence-band top.", "At a charge of +1, one H atom nearby moves 2.0 Å away from the site, and then has 1 Cl at 1.35 Å. At a charge of −1, one Cl atom nearby moves 2.6 Å, to lie between two empty sites, and then has 1 H at 1.37 Å. At a charge of 0 the defect has the localised electron. 28% of its orbital is on one Sb, with 58% in all on four Cl nearby. The Sb's 6 bonds to Cl, of 2.34 to 2.78 Å, lengthen by between 0.05 and 0.29 Å.", "At a charge of −3 it or the atoms near it can rearrange, but the best such structure that was found misses being stable by 0.55 eV where it comes nearest: one Cl atom nearby moves 3.2 Å, into the empty site (so that the vacancy is then on that atom's site), and then has 1 H at 1.40 Å.", "By these energies the crystal can't form from Cl₂ and H₂ at 1000 K and 1 bar (−1.20 eV for Cl and −0.71 eV for H), so, of the growths that its competing phases allow, the one that needs the least of those gases is taken, whether or not it is the best. These energies put the crystal 10 meV per atom above its competing phases of other formulas, which is within the functional's error, so it is taken as level with them, which narrows the chemical potentials' range or fixes them.", "The following capture's numbers are only for information, and aren't settled, since the energy of one of its two charges isn't. At a charge of 0 the defect can capture a hole from the valence-band top, which frees 1.45 eV. The atoms then move, by 5.2 amu^½ Å in mass-weighted distance, and give 0.74 eV to phonons, so the emission peaks at 0.72 eV. Of that relaxation, 0.28 eV is the correction for the cell's size, mostly for the ions' polarisation beyond it. The motion and its forces are only those within the cell. By the forces that set off that motion, the phonons' mean energy is 43 meV, and so the Huang–Rhys factor is 17. That makes the band 0.42 eV wide at half its height in the cold, and 0.51 eV at 300 K. The two states' parabolas cross 0.17 eV up, which is the classical barrier to capture without light. Any error in HSE06's gap passes into these energies.", "At a charge of 0 the electron is loosely trapped. In our tests such ones came out up to 1.1 eV deeper than in HSE06, so that charge's energy and levels aren't settled. That charge may be the lowest in mid-gap, so the energy there isn't settled.", "These numbers aren't settled, and are only for information. The charges that came out stable are +1, 0 and −1. With the Fermi level at the valence-band top, the formation energy came out at 0.26 eV at a charge of 0. A localised carrier's energy is from an orbital of the distorted cell without it, and moves with its band edge from r²SCAN to HSE06. Counted from the valence-band top, the runs put the level (+1/0) at 1.46 eV and the level (0/−1) at 3.15 eV. In mid-gap the formation energy came out at 0.26 eV.", "With the Fermi level less than 1.20 eV above the valence-band top its energy is below zero, so it would form until it had pushed the Fermi level back.", "The size correction reaches 2.4 eV, so the energy at a charge of −3 is less sure. Only the nearest neighbours are listed, so longer bonds may be left out. HSE06 often makes so wide a gap too narrow, by a few tenths of an eV or, in the widest, by over 2 eV, so levels may lie further from one edge or both than is given, and one just inside the true gap may be missed. The edges' error also passes into the formation energies of charged states, and of those with a shallow or localised carrier."]}, "run_times": {"this_property": ["Our DFT code, r²SCAN single point (12 atoms, 45 k-points): 7 s on 4 vCPUs (AMD EPYC).", "Our DFT code, r²SCAN single point (12 atoms, 144 k-points): 7 s on 16 vCPUs (AMD EPYC).", "Our DFT code, r²SCAN single point with band energies, 2 runs (12 atoms, 45 k-points): 6 s (bands at 145 k-points) and 8 s (bands at 67 k-points) on 16 vCPUs.", "Our DFT code, r²SCAN single point with band energies, 2 runs (12 atoms): 24 s (45 k-points, bands at 30 k-points) and 31 s (75 k-points, bands at 4 k-points) on 4 vCPUs (Intel Xeon).", "Our DFT code, HSE06 single point with band energies (12 atoms, 45 k-points, bands at 6 k-points): 2.8 min on 16 vCPUs (Intel Xeon).", "Our DFT code, r²SCAN DFPT Γ-point phonons, permittivity and Born charges with their ground state (12 atoms, 60 k-points, further k-points of its own for the field's response): 40 s on 16 vCPUs (AMD EPYC).", "pydefect, finite-size charge corrections, 19 runs: 2 to 4 s each on 4 vCPUs (AMD EPYC), summing to 54 s.", "Its runs, timed or not, include those on the perfect crystal, and any on an element, but not those behind its hull of competing phases."]}}